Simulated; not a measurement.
{"material": "amorphous Al₄₁Si₃₂Ba₂₇ oxynitride with 19% N", "nominal_atomic_percent": {"Al": 17.14, "Ba": 11.28, "N": 11.06, "O": 47.15, "Si": 13.37}, "how_its_cells_were_made": "The learned potential PET-MAD-S 1.6 cooled 6 melts of about 99 atoms (starting temperature 4000 to 4300 K) at 88 to 95 K/ps, with its pressure corrected to DFT's, to 45% of their starting temperature, and then to 300 K in a few ps. VASP, in r²SCAN+rVV10 without spin, then relaxed each glass's atoms and volume at 0 K. Springs kept the hot anions from pairing. So fast a quench leaves more disorder than a real glass has, and the composition may really crystallise or unmix.", "cell": "Number 4 of 6. One cell's values scatter about the glass's.", "atoms_in_the_cell": {"Al": 17, "Ba": 11, "N": 11, "O": 46, "Si": 13}, "structure": {"method": "A learned potential's quench, last relaxed in r²SCAN+rVV10 by our DFT code.", "cubic_cell_side_angstrom": 11.32, "positions_angstrom": {"Al": [[3.27, 11.2, 11.22], [8.11, 10.76, 5.53], [10.49, 8.84, 1.67], [7.36, 3.52, 0.28], [7.16, 9.56, 8.14], [2.49, 8.73, 3.83], [9.63, 4.95, 3.36], [11.15, 7.23, 4.09], [4.36, 2.24, 6.3], [4.36, 9.64, 1.87], [5.55, 1.1, 0.06], [10.8, 11.18, 3.92], [4.96, 0.87, 8.46], [1.46, 10.16, 1.48], [9.71, 5.35, 11.28], [4.91, 4.02, 4.61], [7.27, 9.93, 0.21]], "Ba": [[2.05, 5.78, 6.07], [2.69, 1.52, 3.1], [7.08, 1.48, 3.48], [9.65, 0.6, 10.44], [1.55, 5.38, 1.73], [5.64, 7.07, 10.91], [8.76, 6.85, 6.61], [7.6, 8.61, 3.26], [10.47, 2.23, 6.03], [4.53, 10.0, 6.0], [3.02, 3.33, 9.7]], "N": [[5.79, 2.56, 7.61], [1.6, 0.34, 0.51], [10.15, 4.68, 1.59], [8.49, 2.1, 8.59], [4.25, 8.42, 3.46], [7.56, 9.06, 9.88], [9.04, 9.33, 0.7], [3.22, 9.39, 0.32], [8.09, 1.21, 6.01], [6.48, 11.28, 8.02], [4.26, 0.85, 10.08]], "O": [[1.49, 7.32, 3.6], [4.79, 2.12, 4.6], [1.4, 4.64, 8.25], [8.04, 5.62, 3.54], [11.07, 10.8, 5.68], [7.13, 5.11, 1.02], [6.58, 10.38, 4.68], [3.73, 0.89, 7.17], [11.31, 10.14, 2.54], [0.58, 2.23, 10.13], [7.6, 4.64, 7.98], [0.82, 8.49, 0.84], [0.38, 1.33, 3.96], [9.08, 10.81, 3.98], [10.72, 5.58, 4.57], [6.34, 4.34, 5.65], [7.1, 0.31, 0.15], [8.31, 9.44, 6.77], [5.29, 5.55, 7.7], [8.61, 4.14, 10.4], [5.79, 7.07, 5.34], [10.1, 7.58, 2.78], [1.61, 8.12, 9.69], [1.94, 9.36, 5.37], [6.01, 9.16, 1.2], [9.55, 3.13, 3.5], [2.06, 3.0, 0.91], [0.61, 9.3, 7.66], [10.08, 4.43, 8.23], [3.62, 3.78, 6.01], [3.98, 5.57, 4.12], [5.9, 3.97, 3.07], [2.64, 10.18, 2.8], [8.95, 6.84, 10.79], [3.68, 7.51, 6.84], [8.42, 2.5, 1.23], [2.93, 6.69, 0.12], [4.53, 0.18, 1.34], [5.84, 2.82, 11.31], [10.91, 8.14, 5.55], [10.33, 8.83, 9.64], [6.12, 8.09, 7.73], [10.9, 1.96, 1.26], [5.88, 6.59, 2.66], [11.28, 5.37, 10.45], [11.17, 6.79, 8.19]], "Si": [[8.99, 8.44, 10.55], [9.83, 3.01, 1.87], [6.19, 4.2, 7.24], [0.28, 8.25, 8.82], [0.47, 9.44, 6.06], [5.19, 7.03, 6.93], [0.07, 5.24, 8.85], [8.7, 3.71, 8.79], [0.98, 1.91, 0.33], [7.35, 1.39, 7.5], [6.77, 5.22, 2.6], [2.22, 8.11, 11.2], [4.86, 6.94, 3.92]]}}, "density": {"method": "The volume that VASP's r²SCAN+rVV10 gave after the learned potential's quench.", "known_error": "It was 4% from the measured density (root mean square) in 45 oxide glasses and dense films.", "g_per_cm3": 3.69}, "thermal_conductivity": {"method": "Calculated by the harmonic theory of Allen and Feldman, in r²SCAN+rVV10 without spin, by our plane-wave PAW DFT code. That relaxed the cell's atoms again at its volume, to 0.003 eV/Å, and found its force constants by perturbation theory, at 500 eV and Γ. They were interpolated to 4×4×4 wavevectors, with the long-ranged forces of the Born charges. A mode's diffusivity sums its couplings to the others by the heat flux, and we gave that sum's delta function a Gaussian's standard deviation of 1.4 meV, which is four spacings of the lower half of the modes. The modes have Bose–Einstein statistics, and the structure is frozen at every temperature. Anharmonicity, the long free paths of sound waves, any electrons' heat and a film's interfaces are left out.", "known_error": "It usually reads low, and it failed its check on films. For about 55 bulk oxide glasses at room temperature, it gave a median 0.8 of the measured value, and 0.65 to 1.1 for eight in ten. About a quarter of those were measured as diffusivities, which we multiplied by our own heat capacities. For 19 oxide and nitride films the median was 0.8 too, but that range was 0.5 to 1.6, and it predicted the changes between one laboratory's films no better than assuming none. In–Zn and In–Ga–Zn oxides read 0.45 to 0.75, and no oxide of Hf or Zr could be checked. Other temperatures are nearly unchecked, and the cold values can be much lower still, as Si₃N₄'s was at 100 K.", "at_300_k_w_per_m_k": 0.641, "along_x_y_and_z_at_300_k_w_per_m_k": [0.632, 0.668, 0.624], "by_temperature_w_per_m_k": {"100 K": 0.305, "150 K": 0.433, "200 K": 0.525, "250 K": 0.592, "300 K": 0.641, "400 K": 0.706, "500 K": 0.745, "600 K": 0.769}}, "dielectric_response": {"method": "Perturbation theory in r²SCAN+rVV10 by our DFT code, on a shifted 2×2×2 mesh, with the ions' part from the harmonic modes at Γ. One soft mode can dominate that part in a cell.", "known_error": "These weren't themselves checked against measurements. In 356 oxide cells both constants were a median 2% above those of a method in VASP, whose static constant erred by about 25% against measured oxides. That one was 1.6 to 1.8 times too high for five of nine films with much La or Zr, and only 0.4 to 0.6 of the four highest measured constants, those of Nb₂O₅, SrTa₂O₆, LaLuO₃ and a bismuth borate.", "electronic_dielectric_constant": 2.97, "static_dielectric_constant": 9.71, "mean_born_charges_e": {"Al": 2.5, "Ba": 2.63, "N": -2.22, "O": -1.88, "Si": 3.05}}, "run_times": ["r²SCAN+rVV10 relaxation, perturbation theory with a field and Allen–Feldman sums in our DFT code (98 atoms): 448 s on 16 vCPUs (AMD EPYC)."]}